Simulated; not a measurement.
{"formula": "YSc2Mg9", "space_group": "R-3m", "property": "plasma frequency and Fermi velocity", "method": {"name": "r²SCAN", "program": "The DFT code and BoltzTraP2 26.3.1", "known_error": "In our tests on 28 metals, its plasma frequencies missed the measured ones by 13% in the median and were mostly too high, most of all in the magnets Fe and FeSn, at 1.7 and 2.6 times the measured."}, "notes": ["BoltzTraP2 interpolated the bands from 4336 irreducible k-points. The sums over the Fermi surface are at 300 K, without spin–orbit coupling. The plasma frequency is Drude's, unscreened. All electrons are taken to have one mean free path λ, which isn't calculated. Correlations that make electrons heavier are left out.", "These are the figures of the magnetic order that is given, and can change much with that order."], "caution": "The crystal's structure or ground state is in some doubt; see the notes after the results.", "values": {"plasma_frequency_eV": 3.83, "rms_fermi_velocity_1e5_m_per_s": 4.19, "resistivity_times_mean_free_path_1e-16_ohm_m2": 15.2, "lowest_plasma_frequency_eV": 3.77, "highest_plasma_frequency_eV": 3.95, "resistivity_times_mean_free_path_along_best_axis_1e-16_ohm_m2": 14.7, "resistivity_times_mean_free_path_along_worst_axis_1e-16_ohm_m2": 15.4, "spin_polarisation_of_current_percent": -7}, "structure": {"cell": {"a": 5.908, "c": 28.684}, "sites": [["Y", "3a", 0, 0, 0], ["Sc", "6c", 0, 0, 0.1453], ["Mg", "3b", 0, 0, 0.5], ["Mg", "6c", 0, 0, 0.3342], ["Mg", "18h", 0.1636, 0.8364, 0.2472]], "relaxed_in": "r²SCAN", "starting_structure": "a calculated one from the Alexandria database"}, "ground_state": {"method": "r²SCAN", "program": "dft", "energy_above_hull_meV_per_atom": 56, "magnetic_order": "ferromagnetic", "kind_of_order_is_decided_in_this_method": false}, "notes_on_the_results": {"notes": ["The plasma frequency is 3.77 eV in the ab plane and 3.95 along c, with a root mean square of 3.83.", "The resistivity times λ is 15.4 × 10⁻¹⁶ Ω m² in the ab plane and 14.7 along c, with a harmonic mean of 15.2.", "The mean plasma frequency is 2.61 eV for the majority spin and 2.80 eV for the minority spin, which add in squares. In these sums the two spins have 0.49 and 0.29 states per eV and atom, with root-mean-square velocities of 3.59 and 5.04 × 10⁵ m/s. With one relaxation time, the current's spin polarisation is 7%, in favour of the minority spin.", "The remaining notes are on the crystal's structure and ground state.", "The magnetic order is undecided, since the lowest states are too close to rank with confidence. DFT often gives a metal weak moments that the real one lacks, so this one's may not be real."]}, "run_times": {"this_property": ["r²SCAN single point with band energies, 15 runs (12 atoms, 392 k-points, spin-polarised): from 24 s (bands at 35 k-points) to 91 s (bands at 1,084 k-points) on 16 vCPUs (AMD EPYC), summing to 11 min.", "BoltzTraP2, band interpolation and Boltzmann transport, 5 runs (12 atoms, 16 bands): from 5 s (35 irreducible k-points) to 19 s (1,513 irreducible k-points) on 4 vCPUs (Intel Xeon), summing to 47 s.", "BoltzTraP2, band interpolation and Boltzmann transport (12 atoms, 16 bands, 4,336 irreducible k-points): 78 s on 32 vCPUs (Intel Xeon).", "Together these used 3.8 vCPU-hours."]}}